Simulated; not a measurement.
{"formula": "CsTiP2S8", "space_group": "Cc", "property": "spin–orbit splittings at the band edges", "method": {"name": "r²SCAN with spin–orbit coupling", "program": "dft", "known_error": "In our tests on 11 semiconductors with no atom heavier than tellurium, r²SCAN's split-off energies were typically 5% under the measured ones (in Carrier and Wei, arXiv:cond-mat/0403409), while its gaps are usually too narrow, and its spin splittings have had only one test against measurement (Sakano et al., arXiv:1205.3005)."}, "notes": ["The bands, and so the gap, were made self-consistent with spin–orbit coupling, with no atom moved.", "Coordinates of k are in the reciprocal axes of the conventional cell.", "The remaining notes are on the crystal's structure and ground state.", "The gap in r²SCAN+rVV10 is typically 20 to 30% too narrow, by our tests."], "values": {"r²SCAN_gap_without_the_coupling_eV": 1.64, "r²SCAN_gap_with_the_coupling_eV": 1.64, "valence_top_at": "Γ", "conduction_bottom_at": "near k = (0.11, 0.11, 0)", "valence_spin_splitting_meV": 0, "valence_spin_splitting_coefficient_α_eV_Å": "under 0.05", "conduction_spin_splitting_meV": 3, "conduction_spin_splitting_coefficient_α_eV_Å": "under 0.05"}, "structure": {"cell": {"a": 22.011, "b": 6.903, "c": 17.126, "beta": 98.38}, "sites": [["Cs", "4a", 0, 0.2048, 0], ["Cs", "4a", 0.1597, 0.2622, 0.7347], ["Ti", "4a", 0.2638, 0.3773, 0.0048], ["Ti", "4a", 0.4158, 0.1554, 0.7478], ["P", "4a", 0.0513, 0.2308, 0.2484], ["P", "4a", 0.1449, 0.364, 0.4936], ["P", "4a", 0.3353, 0.3244, 0.8655], ["P", "4a", 0.3433, 0.1503, 0.1405], ["S", "4a", 0.0172, 0.4919, 0.2792], ["S", "4a", 0.0706, 0.3046, 0.5392], ["S", "4a", 0.0758, 0.0608, 0.3536], ["S", "4a", 0.1182, 0.2435, 0.1851], ["S", "4a", 0.1531, 0.3592, 0.9523], ["S", "4a", 0.1595, 0.1607, 0.4022], ["S", "4a", 0.2302, 0.3241, 0.5584], ["S", "4a", 0.2501, 0.1579, 0.1106], ["S", "4a", 0.2774, 0.1306, 0.9066], ["S", "4a", 0.3171, 0.4208, 0.4181], ["S", "4a", 0.3223, 0.3463, 0.7457], ["S", "4a", 0.3679, 0.3763, 0.0758], ["S", "4a", 0.3718, 0.162, 0.2591], ["S", "4a", 0.381, 0.1026, 0.6082], ["S", "4a", 0.4237, 0.2242, 0.8886], ["S", "4a", 0.4752, 0.4263, 0.7047]], "relaxed_in": "r²SCAN+rVV10", "starting_structure": "a measured one from the Crystallography Open Database"}, "ground_state": {"method": "r²SCAN+rVV10", "program": "dft", "energy_above_hull_meV_per_atom": 0, "magnetic_order": "none"}, "notes_on_the_results": {"notes": ["Without the coupling, neither edge is a threefold level that lies clear of the other bands, so no split-off energy is given.", "Spins at the valence edge: the band's two branches lie within 1 meV of each other. Near Γ they have no splitting that is linear in k, or one with a coefficient under 0.05 eV Å. The fit gives about 0.047, which is too small to be resolved here.", "Spins at the conduction edge: the band's two branches lie 2.7 meV apart. The edge lies 0.106 Å⁻¹ from Γ, where time reversal makes them meet, and 1.0 meV lower than the band there. Near Γ they have no splitting that is linear in k, or one with a coefficient under 0.05 eV Å. The fit gives about 0.017, which is too small to be resolved here."]}, "run_times": {"this_property": ["r²SCAN single point, 2 runs (48 atoms): 20 s (10 k-points) and 32 s (36 k-points) on 16 vCPUs.", "r²SCAN single point with band energies, 2 runs (48 atoms, 10 k-points): 37 s (bands at 11 k-points) and 49 s (bands at 26 k-points) on 16 vCPUs (AMD EPYC).", "r²SCAN+SOC single point with band energies (48 atoms, 10 k-points, with a search for the band edges over many further k-points): 8.3 min on 16 vCPUs (AMD EPYC).", "Together these used 2.8 vCPU-hours."]}}